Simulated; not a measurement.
{"formula": "Co23B6", "space_group": "Fm-3m", "property": "dilute substitutional solute", "of": {"solute": "O", "on_the_site_of": "B"}, "method": {"name": "r²SCAN supercell, relaxed in a fixed cell and corrected for its strain", "program": "dft", "known_error": "In pure non-magnetic metals, plain r²SCAN missed 22 measured heats of solution by 0.13 eV on average and up to 0.5, 32 changes of volume by 0.6 Å³ and up to 3.8, with transition metals' the worst, and 18 bindings with a vacancy by 0.07 eV and up to 0.2, and all three heats at saturation were 0.3 to 0.7 eV too high; no compound was checked; no magnet was checked in this functional."}, "notes": ["One atom of O took the place of one of B in a ferromagnetic supercell of 116 atoms that repeats every 10.4 Å, and the atoms were relaxed in the fixed cell.", "The remaining notes are on the crystal's structure and ground state.", "r²SCAN puts the magnetic metals Cr, Fe and Co too low in energy beside many of their compounds, so one that has been made can seem unstable, most of all where that element is among its competing phases.", "r²SCAN can give a metal moments that are too large, or that the real one lacks, and can choose the wrong order."], "structure": {"cell": {"a": 10.373}, "sites": [["Co", "4a", 0, 0, 0], ["Co", "8c", 0.25, 0.25, 0.25], ["Co", "32f", 0.3798, 0.3798, 0.3798], ["Co", "48h", 0, 0.1706, 0.1706], ["B", "24e", 0.2759, 0, 0]], "relaxed_in": "r²SCAN", "starting_structure": "a measured one from the Crystallography Open Database"}, "values": {"replaces": "B", "heat_of_solution_from_its_element_eV": -0.07, "chemical_potential_of_the_replaced_atom_for_that_heat_from_its_element_eV": -0.57, "heat_of_solution_at_saturation_eV": 3.79, "change_of_volume_Å3_per_solute_atom": 2.5, "solute_moment_μB": 0.2}, "ground_state": {"method": "r²SCAN", "program": "dft", "energy_above_hull_meV_per_atom": 34, "magnetic_order": "ferromagnetic"}, "notes_on_the_results": {"notes": ["Its heat of solution on B is −0.07 eV, counted from O₂ molecules, so dissolving it gives off heat. By these energies the host lies above a mixture of other phases, and so can't grow in equilibrium. The conditions that those would set stand in for its growth, with a chemical potential, counted from the element at 0 K, of −0.57 eV for B. At saturation the heat on B is 3.79 eV, with chemical potentials, counted from the elements at 0 K, of −3.86 eV for O and −0.57 eV for B, in equilibrium with elemental Co, solid CoB from the Materials Project and solid B₂O₃ from the Materials Project. The higher the heat at saturation, the less dissolves there. The other elements' sites weren't calculated, and may be cheaper. The host lies 34 meV per atom above its competing phases of other formulas, and is taken as level with them for the chemical potentials, which is a convention: setting them by the host and some of those phases could move a heat by many times that much.", "Relaxing moves the nearest atoms: 8 Co by 0.03 Å outwards. The O ends 0.06 Å off the site, and as nearest neighbours has 8 Co at 2.07 to 2.13 Å. By the cell's stress and the host's bulk modulus, each atom of O would swell the crystal by 2.5 Å³, or 26% of a mean atom's volume. The O has a moment of 0.22 μB, along the host's. It changes the crystal's net moment by +1.33 μB.", "No site between the atoms was calculated. The cell was relaxed again after the O had been pushed 0.3 Å off its place, so that no symmetry could hold it. That gained no more than 0.02 eV. A lower form may still have been missed. Zero-point motion and the entropy of vibrations are left out."]}, "run_times": {"this_property": ["Choice of a supercell, 2 runs: 2 s each on 16 vCPUs (AMD EPYC).", "r²SCAN single point (29 atoms, 8×8×8 k-mesh, spin-polarised): 36 s on 16 vCPUs (AMD EPYC).", "r²SCAN single point, 3 runs (spin-polarised): from 35 s (29 atoms, 8×8×8 k-mesh) to 19 min (116 atoms, 128 k-points) on 16 vCPUs (AMD EPYC), summing to 20 min.", "r²SCAN relaxation in a fixed cell, 3 runs (116 atoms, 3×3×3 k-mesh, spin-polarised): from 3.6 min (4 steps) to 16 min (6 steps) on 16 vCPUs (AMD EPYC), summing to 23 min.", "Together these used 12 vCPU-hours.", "Its runs, timed or not, include those on the perfect crystal, but not any shared ones behind its elements' energies and its competing phases."]}}